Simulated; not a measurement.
{"material": "amorphous W₇₂Ti₂₈", "family": "amorphous metals", "design": {"base": "W", "second": "Ti", "second_percent": 28, "third": null, "third_percent": 0, "fourth": null, "fourth_percent": 0}, "nominal_atomic_percent": {"Ti": 28.0, "W": 72.0}, "method": "One cell of this glass, which learned potentials quenched from the melt and DFT then relaxed. One cell's values scatter about the glass's. So fast a quench leaves more disorder than a real glass has, and the composition may really crystallise or unmix. VASP then calculated the cells in r²SCAN at one k-point, without spin. A cell counts as relaxed if no force is over 0.15 eV/Å. For the moduli, our DFT code relaxed the atoms of this cell further, to a tolerance of 0.01 eV/Å, in r²SCAN at one k-point, at VASP's volume and with spin treated as in VASP. No atom moved by more than 0.03 Å. Our DFT code then relaxed the atoms again under each of six strains, at ±1%. A cell gives no moduli if an atom then moves by over 0.15 Å. One k-point is coarse for a metal, so a finer mesh could move the moduli either way. The moduli are Voigt's averages, an upper bound. Neighbours are counted within the mean of their solid-angle shells, and their means are over the atoms. The mean bond length averages each kind of bond's median. The formation energy is from the elements' crystals and molecules, whose runs had their own cutoff and k-meshes, with no correction.", "check_against_measurements": {"summary": "Against measurements on amorphous metals, this method's mean error, and its root-mean-square error in a change, were: density 3% high and 9% (31 cases); Young's modulus 9% low and 17% (58 cases, and 2 with no value). Over amorphous materials of all sorts, they were 1% high and 2% for 50 bond lengths, and 1% high and 13% for 53 coordination numbers. No formation energy or thermal conductivity was compared. Magnetisations were compared almost only for alloys rich in Fe, Co and Ni. The spins start parallel, so a dilute alloy can keep a moment here and really be no ferromagnet, as Co₄₅Y₅₅ did, with 0.12 T. Moduli for which DFT relaxed the atoms under strain, as here, weren't compared with measurements. In those that were, a learned potential proposed how the atoms shift, which relaxes them less fully, and so gives stiffer values. So this record's method is probably further below measured moduli, on average, than that comparison shows.", "properties": {"density": {"bar": "missed, with an error in a change of 9%, against a bar of 5.5% and 80% for predicting no change", "least_change_taken_as_resolved": "10%"}, "Young's modulus": {"bar": "unchecked", "least_change_taken_as_resolved": "22%"}}}, "atoms_in_the_cell": {"Ti": 28, "W": 72}, "density_g_per_cm3": 14.67, "youngs_modulus_gpa": 158.037, "mean_coordination": 12.92, "mean_bond_length_angstrom": 2.894, "formation_energy_ev_per_atom": 0.286, "bulk_modulus_gpa": 218.123, "shear_modulus_gpa": 57.291, "failures": [], "structure_from_the_learned_potential": {"cubic_cell_side_angstrom": 11.82, "positions_angstrom": {"Ti": [[0.836, 8.403, 4.786], [11.724, 1.432, 4.5], [1.78, 1.473, 10.003], [9.766, 1.074, 6.141], [5.261, 6.647, 3.914], [10.137, 7.715, 3.396], [4.58, 0.203, 8.92], [11.68, 9.621, 2.013], [9.181, 3.132, 1.161], [7.854, 6.135, 11.597], [8.591, 10.144, 2.517], [2.428, 4.013, 9.481], [9.105, 5.845, 5.708], [4.191, 4.015, 3.099], [3.906, 9.13, 8.245], [3.356, 7.301, 6.3], [5.106, 1.62, 1.532], [10.335, 10.461, 11.764], [3.836, 11.432, 3.082], [0.797, 2.058, 7.288], [6.67, 4.398, 4.895], [5.735, 10.453, 1.411], [7.777, 2.086, 9.901], [2.151, 10.148, 10.114], [8.251, 8.094, 7.25], [11.044, 0.711, 1.837], [7.227, 1.66, 5.456], [9.775, 10.446, 7.652]], "W": [[11.231, 8.958, 9.57], [3.049, 9.947, 5.594], [7.47, 7.76, 2.165], [1.159, 11.716, 0.472], [11.249, 3.377, 2.942], [0.341, 11.146, 6.167], [6.748, 4.6, 9.382], [6.257, 7.477, 9.466], [5.717, 8.719, 6.435], [1.678, 5.016, 6.882], [2.792, 9.443, 0.909], [8.347, 3.455, 7.307], [9.863, 7.911, 0.697], [6.732, 10.011, 8.608], [6.721, 3.294, 0.002], [3.291, 3.382, 0.39], [2.454, 0.778, 5.217], [3.637, 0.262, 11.779], [1.068, 9.068, 7.515], [8.63, 5.447, 2.933], [5.71, 9.46, 3.911], [9.381, 4.032, 10.441], [7.738, 7.894, 4.741], [2.49, 6.013, 4.236], [10.924, 3.876, 6.411], [9.025, 0.905, 3.468], [7.464, 9.418, 11.632], [8.796, 8.299, 9.824], [11.594, 5.596, 4.409], [8.018, 0.573, 0.898], [10.415, 10.603, 4.4], [3.444, 6.279, 1.553], [3.456, 7.519, 10.629], [3.243, 8.551, 3.333], [11.252, 6.519, 7.525], [4.67, 2.037, 4.64], [4.87, 5.338, 11.115], [1.316, 10.976, 3.444], [6.357, 6.034, 6.941], [10.812, 5.458, 1.282], [1.601, 5.587, 11.452], [9.178, 3.364, 4.478], [4.178, 4.609, 5.815], [0.277, 3.302, 11.814], [6.455, 0.126, 3.49], [6.216, 0.224, 10.865], [0.746, 8.106, 11.66], [4.708, 2.647, 10.108], [0.867, 7.18, 2.261], [1.588, 4.556, 2.212], [11.771, 11.513, 9.151], [5.807, 2.886, 7.424], [1.846, 3.355, 4.794], [11.681, 4.046, 9.187], [8.806, 11.326, 10.001], [10.477, 8.493, 5.974], [4.263, 5.37, 8.418], [3.328, 2.393, 7.371], [6.187, 5.14, 1.748], [7.014, 2.744, 2.859], [5.118, 11.602, 6.169], [8.887, 5.819, 8.572], [5.354, 7.74, 0.683], [10.869, 6.221, 10.473], [7.866, 10.645, 5.629], [2.389, 11.568, 7.722], [10.173, 1.71, 8.551], [4.86, 9.771, 10.699], [1.592, 6.894, 8.934], [7.557, 0.536, 7.803], [2.062, 1.8, 2.438], [10.533, 1.369, 11.061]]}}, "structure_relaxed_by_dft": {"cubic_cell_side_angstrom": 11.816, "positions_angstrom": {"Ti": [[0.832, 8.394, 4.86], [11.757, 1.448, 4.534], [1.678, 1.467, 9.926], [9.814, 0.978, 6.23], [5.166, 6.627, 3.962], [10.078, 7.703, 3.351], [4.707, 0.267, 8.835], [11.656, 9.584, 2.001], [9.21, 3.122, 1.178], [7.851, 6.136, 11.553], [8.567, 10.078, 2.533], [2.389, 4.006, 9.435], [9.114, 5.871, 5.703], [4.174, 4.049, 2.93], [3.929, 9.1, 8.261], [3.398, 7.301, 6.328], [5.157, 1.604, 1.489], [10.348, 10.501, 0.005], [3.843, 11.48, 3.028], [0.774, 2.05, 7.274], [6.717, 4.442, 4.851], [5.737, 10.433, 1.4], [7.692, 2.069, 9.788], [2.133, 10.148, 10.08], [8.205, 8.073, 7.233], [11.015, 0.664, 1.905], [7.246, 1.683, 5.459], [9.905, 10.211, 7.696]], "W": [[11.321, 9.027, 9.772], [3.076, 9.947, 5.593], [7.421, 7.726, 2.131], [1.187, 11.801, 0.477], [11.243, 3.381, 2.932], [0.407, 11.099, 6.166], [6.695, 4.591, 9.403], [6.257, 7.421, 9.441], [5.716, 8.752, 6.458], [1.567, 5.134, 6.88], [2.899, 9.456, 0.867], [8.354, 3.476, 7.277], [9.81, 7.922, 0.723], [6.779, 9.959, 8.613], [6.805, 3.289, 0.052], [2.966, 2.885, 0.25], [2.511, 0.793, 5.237], [3.637, 0.26, 11.704], [1.071, 8.991, 7.558], [8.671, 5.399, 2.937], [5.711, 9.455, 3.955], [9.365, 4.052, 10.478], [7.626, 7.775, 4.706], [2.481, 6.052, 4.236], [10.956, 4.021, 6.547], [9.0, 0.884, 3.506], [7.493, 9.403, 11.583], [8.88, 8.239, 9.806], [11.586, 5.595, 4.414], [8.032, 0.537, 0.86], [10.509, 10.693, 4.339], [3.385, 6.316, 1.499], [3.525, 7.453, 10.598], [3.25, 8.624, 3.31], [10.963, 7.029, 7.786], [4.716, 2.105, 4.547], [4.859, 5.165, 11.224], [1.367, 10.944, 3.444], [6.342, 6.012, 6.924], [10.817, 5.496, 1.322], [1.55, 5.515, 11.474], [9.252, 3.328, 4.55], [4.156, 4.606, 5.765], [0.253, 3.239, 11.796], [6.467, 0.125, 3.459], [6.23, 0.214, 10.859], [0.902, 8.088, 11.708], [4.686, 2.683, 10.078], [0.873, 7.187, 2.296], [1.555, 4.561, 2.233], [11.743, 11.535, 9.074], [5.801, 2.944, 7.388], [1.851, 3.405, 4.844], [11.641, 4.083, 9.205], [8.839, 11.329, 9.978], [10.239, 8.521, 5.742], [4.241, 5.36, 8.416], [3.304, 2.46, 7.328], [6.286, 5.173, 1.757], [7.063, 2.74, 2.859], [5.13, 11.631, 6.065], [8.815, 5.802, 8.613], [5.381, 7.691, 0.589], [10.85, 6.278, 10.547], [7.868, 10.634, 5.598], [2.445, 11.549, 7.725], [10.132, 1.76, 8.608], [4.887, 9.766, 10.654], [1.574, 6.862, 9.015], [7.586, 0.458, 7.724], [2.019, 1.816, 2.529], [10.478, 1.337, 11.075]]}}, "run_times": ["tight r²SCAN relaxation in our DFT code, 5 runs (100 atoms): 28 to 54 s each on 16 vCPUs (AMD EPYC).", "r²SCAN relaxations in our DFT code at a strain of each sign, 26 runs (100 atoms): 52 to 367 s each on 16 vCPUs (AMD EPYC, Intel Xeon)."]}